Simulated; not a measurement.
{"formula": "CoAs2", "space_group": "P2_1/c", "property": "Seebeck coefficient against doping and temperature", "of": {"carriers": "electrons"}, "method": {"name": "Boltzmann equation at a constant relaxation time, on r²SCAN's bands with spin–orbit coupling", "program": "The DFT code and BoltzTraP2 26.3.1", "known_error": "In our tests on 18 doped crystals with gaps under 1 eV in r²SCAN, it missed 76 measured coefficients by 24 μV/K in the median, and nine in ten by under 100."}, "notes": ["BoltzTraP2 interpolated the bands from 584 k-points that symmetry leaves distinct, and misses further points near the edges by about 1 meV.", "Each mass is that of one parabolic band with as many electrons and the same conductivity or Seebeck coefficient. Those are of the electrons alone, and count the undoped crystal's own among them.", "The values without an axis are for grains of all orientations side by side. In so low a symmetry the axes are the conductivity's principal ones, which are found anew at each doping and temperature.", "While one sign of carrier conducts, the coefficient depends on how the relaxation time changes with energy, and not on its length. The second set of values has scattering in proportion to the density of states, which in doped crystals missed measurements by more, nearly always falling short, and sometimes had the wrong sign.", "Doping only moves the Fermi level in the static crystal's bands, which is crude at 10²¹ per cm³. Phonon drag and polarons are left out, and whether the crystal can be so doped or so heated isn't calculated."], "caution": "Some of these results are doubtful; see the notes after them.", "structure": {"cell": {"a": 5.886, "b": 5.847, "c": 5.937, "beta": 115.78}, "sites": [["Co", "4e", 0.2286, 0.0012, 0.2157], ["As", "4e", 0.1571, 0.1344, 0.8259], ["As", "4e", 0.3459, 0.6324, 0.1335]], "relaxed_in": "r²SCAN", "starting_structure": "a measured one from the Crystallography Open Database"}, "values": {"net_doping_per_cm3": [1e+18, 1e+19, 1e+20, 1e+21], "seebeck_coefficient_microvolt_per_K": {"300 K": [-395, -440, -262, -114], "600 K": [-11, -103, -324, -171], "900 K": [-36, -51, -183, -198]}, "seebeck_coefficient_with_scattering_by_density_of_states_microvolt_per_K": {"300 K": [-83, -298, -142, -88], "600 K": [180, 141, -180, -144], "900 K": [110, 103, 15, -166]}, "seebeck_coefficient_by_axis_microvolt_per_K": {"best conducting": {"300 K": [-413, -417, -260, -125], "600 K": [-42, -134, -342, -178], "900 K": [-83, -98, -218, -201]}, "second": {"300 K": [-457, -471, -263, -90], "600 K": [-80, -164, -304, -150], "900 K": [-41, -57, -182, -183]}, "third": {"300 K": [-220, -450, -272, -113], "600 K": [126, 47, -300, -176], "900 K": [75, 61, -85, -205]}}, "conductivity_over_relaxation_time_1e18_per_ohm_m_s": {"300 K": [0.044, 0.31, 3.1, 29], "600 K": [1.2, 1.2, 3.1, 29], "900 K": [4.7, 4.7, 5.5, 29]}, "conductivity_over_relaxation_time_by_axis_1e18_per_ohm_m_s": {"best conducting": {"300 K": [0.067, 0.49, 4.7, 50], "600 K": [1.8, 1.9, 5.2, 52], "900 K": [7.4, 7.5, 9.1, 52]}, "second": {"300 K": [0.043, 0.32, 3.2, 23], "600 K": [0.85, 0.91, 2.7, 22], "900 K": [3.4, 3.4, 4.1, 21]}, "third": {"300 K": [0.022, 0.13, 1.3, 13], "600 K": [0.84, 0.77, 1.5, 13], "900 K": [3.3, 3.3, 3.2, 14]}}, "undoped_seebeck_coefficient_microvolt_per_K": {"300 K": 81, "600 K": -1, "900 K": -34}, "undoped_seebeck_coefficient_with_scattering_by_density_of_states_microvolt_per_K": {"300 K": 298, "600 K": 183, "900 K": 110}, "undoped_seebeck_coefficient_by_axis_microvolt_per_K": {"best conducting": {"300 K": 84, "600 K": -32, "900 K": -81}, "second": {"300 K": -116, "600 K": -70, "900 K": -39}, "third": {"300 K": 288, "600 K": 134, "900 K": 77}}, "undoped_conductivity_over_relaxation_time_1e18_per_ohm_m_s": {"300 K": 0.034, "600 K": 1.2, "900 K": 4.7}, "undoped_conductivity_over_relaxation_time_by_axis_1e18_per_ohm_m_s": {"best conducting": {"300 K": 0.051, "600 K": 1.8, "900 K": 7.4}, "second": {"300 K": 0.027, "600 K": 0.85, "900 K": 3.4}, "third": {"300 K": 0.025, "600 K": 0.85, "900 K": 3.3}}, "undoped_carriers_of_each_sign_per_cm3": {"300 K": 4.2e+17, "600 K": 1.7e+19, "900 K": 7.6e+19}, "fermi_level_above_the_conduction_band_bottom_eV": {"300 K": [-0.1, -0.05, 0.02, 0.12], "600 K": [-0.15, -0.13, -0.05, 0.09], "900 K": [-0.17, -0.16, -0.12, 0.06]}, "conductivity_mass_in_electron_masses": {"300 K": [0.9, 0.91, 0.92, 0.97], "600 K": [0.95, 0.95, 0.96, 0.97], "900 K": [0.98, 0.98, 0.98, 0.99]}, "seebeck_mass_in_electron_masses": {"300 K": [3.1, 3.1, 3.5, 4.2], "600 K": [3.7, 3.7, 3.7, 3.7], "900 K": [3.4, 3.4, 3.4, 3.3]}, "highest_power_factor_over_relaxation_time_1e10_W_per_m_K2_s": {"300 K": 38, "600 K": 85, "900 K": 110}, "doping_at_that_power_factor_per_cm3": {"300 K": 8e+20, "600 K": 1e+21, "900 K": 1e+21}, "seebeck_coefficient_at_that_power_factor_microvolt_per_K": {"300 K": -126, "600 K": -171, "900 K": -198}, "gap_of_these_bands_eV": 0.24}, "ground_state": {"method": "r²SCAN", "program": "dft", "energy_above_hull_meV_per_atom": 0, "magnetic_order": "none"}, "notes_on_the_results": {"notes": ["The undoped crystal's own electrons and holes change the coefficient by 10 μV/K or more up to 10¹⁸ per cm³ at 300 K, up to 10²⁰ at 600 K and up to 10²⁰ at 900 K, and the second set's often at heavier doping and lower temperature too. Those values hang on the gap, and on giving electrons and holes the same relaxation time. r²SCAN usually makes a gap too narrow. HSE06 gives these bands a gap of 0.28 eV.", "The bands have a gap of 0.24 eV, against a gap of 0.24 eV without spin–orbit coupling.", "Within 0.3 eV of their bottom, the conduction bands have minima at the zone-boundary point k = (0.5, 0, 0) (one valley), at a point near k = (0.21, 0.42, 0.22) (2 valleys, 0.04 eV higher), at a point near k = (0.22, 0.5, 0.25) (2 valleys, 0.07 eV higher), at the zone-boundary point k = (0.5, 0.5, −0.5) (one valley, 0.12 eV higher) and further off at other points. Here k is in the reciprocal axes of the conventional cell. Valleys with a barrier of under 15 meV between them count as one.", "The undoped values hang on the gap, and the coefficient above all on the assumption that electrons and holes have the same relaxation time. At 600 and 900 K the two sets disagree even in its sign, so the bands alone don't settle it.", "The highest power factor is sought among the dopings of 10¹⁷ to 10²¹ per cm³ that give the coefficient the carriers' own sign, and leave the Fermi level within 0.5 eV of the gap. At 600 and 900 K it is still rising at one of those limits.", "The remaining notes are on the crystal's structure and ground state.", "In r²SCAN, a gap as narrow as this crystal's is often half the real one, or less."]}, "run_times": {"this_property": ["r²SCAN+SOC single point with band energies, 5 runs (12 atoms, 5×5×5 k-mesh): from 33 s (bands at 65 k-points) to 56 s (bands at 133 k-points) on 16 vCPUs (AMD EPYC), summing to 4.1 min.", "BoltzTraP2, band interpolation and Boltzmann transport (12 atoms, 12 bands, 584 irreducible k-points): 9 s on 4 vCPUs (AMD EPYC).", "BoltzTraP2, band interpolation and search for valleys (12 atoms, 12 bands, 584 irreducible k-points): 5 s on 4 vCPUs (AMD EPYC).", "Together these used 67 vCPU-minutes."]}}